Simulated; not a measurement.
{"formula": "Ba2SrWO6", "space_group": "C2/m", "property": "surface energy and band edges", "of": {"face": "(2 0 -1)", "termination": "half a plane of Sr, with BaO2 at 1.20 Å beneath it as cut"}, "method": {"name": "r²SCAN on a slab", "program": "dft"}, "notes": ["The cut leaves half of one plane on each side, and a face that ends in a whole plane can have very different values.", "The cut breaks 12.5 Ba–O (2.81 Å) and 9.4 Sr–O (2.43 to 2.44 Å) bonds per nm², besides 6.2 Ba–O (3.48 Å) contacts, for the two new faces together.", "The slab is bare and stoichiometric. A learned potential (PET-OMat) chose its cut and starting positions, from which r²SCAN relaxed it, with its middle held.", "The values leave out spin–orbit coupling.", "The remaining notes are on the crystal's structure and ground state.", "In a wide-gap oxide of Ti, V, Nb, Ta, Mo or W, the gap in r²SCAN is typically 0 to 15% below the measured edge of absorption, by our tests."], "caution": "Some of these results are doubtful; see the notes after them.", "values": {"surface_energy_J_per_m2": null, "ionisation_energy_eV": null, "electron_affinity_eV": null}, "structure": {"cell": {"a": 10.444, "b": 6.036, "c": 6.138, "beta": 125.03}, "sites": [["Ba", "4i", 0.2477, 0, 0.7409], ["Sr", "2a", 0, 0, 0], ["W", "2d", 0, 0.5, 0.5], ["O", "4i", 0.2815, 0, 0.2089], ["O", "8j", 0.0404, 0.2749, 0.3233]], "relaxed_in": "r²SCAN", "starting_structure": "a calculated one from the Materials Project", "slab": {"atoms": 60, "thickness_A": 14.8, "surface_cell": {"a": 6.1, "b": 10.49, "gamma": 90.7}}}, "ground_state": {"method": "r²SCAN", "program": "dft", "energy_above_hull_meV_per_atom": 0, "magnetic_order": "none"}, "notes_on_the_results": {"notes": ["More than 3.5 Å below the face, neighbouring atoms move 0.6 Å against each other as the slab relaxes, so it may no longer be a piece of this crystal. So its figures are unreliable, and none is given as a value."], "on_the_method": {"known_error": "None applies, since it gives no value."}}, "run_times": {"this_property": ["The learned potential PET-OMat, first guess at the structure, which DFT may not use (10 atoms): 8 s on 4 vCPUs (Intel Xeon).", "The learned potential PET-OMat, screening and relaxations of candidate slabs, 3 runs (at most 128 atoms): from 2.0 min (1 face) to 7.4 min (12 faces) on 16 vCPUs (Intel Xeon), summing to 12 min.", "r²SCAN single point, 5 runs (cell with vacuum): from 26 s (60 atoms, 8 k-points) to 44 s (80 atoms, 8 k-points) on 16 vCPUs (AMD EPYC), summing to 2.7 min.", "r²SCAN single point, 3 runs: from 17 s (20 atoms, 40 k-points) to 20 s (30 atoms, 4 k-points, cell with vacuum) on 4 vCPUs (AMD EPYC), summing to 55 s.", "r²SCAN single point, 2 runs: 17 s (10 atoms, 96 k-points) and 67 s (30 atoms, 16 k-points, cell with vacuum) on 4 vCPUs (Intel Xeon).", "r²SCAN relaxation in a fixed cell (30 atoms, 9 k-points, cell with vacuum, 8 steps): 1.8 min on 4 vCPUs (Intel Xeon).", "r²SCAN relaxation in a fixed cell, 4 runs (cell with vacuum): from 37 s (50 atoms, 9 k-points, 8 steps) to 79 s (60 atoms, 6 k-points, 16 steps) on 16 vCPUs (AMD EPYC), summing to 3.6 min.", "r²SCAN single point with band energies, 2 runs (cell with vacuum): 57 s (50 atoms, 16 k-points, bands at 20 k-points) and 70 s (80 atoms, 8 k-points, bands at 17 k-points) on 16 vCPUs (AMD EPYC).", "r²SCAN single point with band energies, 2 runs (10 atoms, bands at 1 k-point): 4 s (3×3×3 k-mesh) and 5 s (48 k-points) on 4 vCPUs (AMD EPYC).", "HSE06 single point with band energies (10 atoms, 3×3×3 k-mesh, bands at 5 k-points): 11 s on 16 vCPUs (AMD EPYC).", "HSE06 single point (30 atoms, 4 k-points, cell with vacuum): 27 s on 16 vCPUs (AMD EPYC).", "Together these used 6.0 vCPU-hours.", "These runs were for 3 cuts of its faces together."]}}